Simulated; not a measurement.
{"formula": "Zn2FeAl3O8", "space_group": "R-3m", "property": "refractive index and optical absorption", "method": {"name": "r²SCAN+U by independent particles, moved to HSE06's gap, without excitons, local fields, phonons or spin–orbit coupling", "program": "dft", "known_error": "We have no test on magnets, and in our tests on 54 other crystals with direct gaps over 1.2 eV, it missed the refractive index measured below the gap by 3% on average."}, "notes": ["In a magnet one shift for all transitions is crude, and those within an ion's own shell, which colour many such crystals, are missing.", "The onsets share the error of HSE06's gap. In our tests on 44 magnetic insulators of 3d metals, HSE06 missed the measured gap, mostly an edge of absorption, by 0.7 eV on average, and was usually too wide.", "The remaining notes are on the crystal's structure and ground state.", "In our tests on oxides, the gap in r²SCAN with a U missed measured ones by 0.5 eV on average, and was about as often too wide as too narrow.", "r²SCAN+U can choose the wrong magnetic order, or give one to a crystal that really has none."], "values": {"refractive_index_at_long_wavelengths": 1.86, "electronic_permittivity": 3.45, "refractive_index_at_589_nm": 1.89, "refractive_index_at_589_nm_by_polarisation": {"across c": 1.87, "along c": 1.94}, "birefringence_at_long_wavelengths": 0.066, "birefringence_at_589_nm": 0.075, "abbe_number": 33, "onset_of_direct_absorption_at_1_per_μm_eV": 3.85, "onset_above_band_gap_eV": 0.12, "onset_of_direct_absorption_at_10_per_μm_eV": 4.9, "direct_absorption_at_589_nm_per_μm": 0, "efficiency_of_an_ideal_solar_cell_0.5_μm_thick_by_direct_absorption_percent": 0.2}, "structure": {"cell": {"a": 5.745, "c": 14.334}, "sites": [["Zn", "6c", 0, 0, 0.3743], ["Fe", "3a", 0, 0, 0], ["Al", "9d", 0.5, 0, 0.5], ["O", "6c", 0, 0, 0.2364], ["O", "18h", 0.1516, 0.8484, 0.0927]], "relaxed_in": "r²SCAN+U (U = 2.5 eV on Fe)", "starting_structure": "a calculated one, made by putting other elements into a structure from the Materials Project or the Crystallography Open Database and relaxing it with the learned potential PET-OMat"}, "ground_state": {"method": "r²SCAN+U", "program": "dft", "energy_above_hull_meV_per_atom": 10, "magnetic_order": "antiferromagnetic"}, "notes_on_the_results": {"notes": ["Every transition is moved up by 1.07 eV, which makes the least direct gap 3.78 eV, as in HSE06. The band gap in HSE06 is 3.73 eV, and without phonons nothing is absorbed between the two.", "The transition across r²SCAN+U's least direct gap is forbidden or nearly so: its Kane energy 2|p|²/m is under 0.01 eV. The first transition at that point whose mean Kane energy is 1 eV or more lies 1.88 eV higher.", "The polarisations' onsets lie close together: their spread, from where one reaches 1 per μm to where all do, is 0.02 eV.", "Up to 11 eV, the mean ε₂, smoothed, has peaks of 1.8 at 5.1 eV, 2.2 at 5.9 eV, 2.4 at 6.7 eV and 1.9 at 9.1 eV."]}, "run_times": {"this_property": ["HSE06 single point with band energies (28 atoms, 32 k-points, bands at 2 k-points, spin-polarised): 47 s on 16 vCPUs (AMD EPYC).", "r²SCAN+U single point with independent-particle optics, 2 runs (28 atoms, 200 k-points, spin-polarised): 28 s (1 k-point for the optics, 50 empty bands) and 9.1 min (78 empty bands) on 16 vCPUs (AMD EPYC).", "Together these used 2.8 vCPU-hours."]}}